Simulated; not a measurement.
{"formula": "KCl", "space_group": "Fm-3m", "property": "the optical frequencies, with the atoms that move in each", "method": {"name": "lattice dynamics at Γ, starting from the crystal as relaxed in BLYP", "program": "our DFT code", "run_in": "BLYP", "as_run": ["Our DFT code calculated the vibrations at Γ by perturbation theory in BLYP, for the relaxed crystal."], "in_general": "The harmonic frequencies at the zone centre of the primitive cell are calculated in the ground state's own method and magnetic order, for a metal or an insulator. They leave out the longitudinal shift, anharmonicity and the rest of the zone, so they can't show that a crystal is stable. Against 15 or more crystals' measurements, r²SCAN's and HSE06's highest frequency was typically 2 or 3% off, more if soft. Our DFT code gives the force constants, or VASP the forces on displaced atoms, from which our own scripts take them. The scripts impose the crystal's symmetry and the acoustic sum rule, and find the modes."}, "notes": ["Our DFT code calculated the vibrations at Γ by perturbation theory in BLYP, for the relaxed crystal."], "structure": {"cell": {"a": 6.469}, "sites": [["K", "4a", 0, 0, 0], ["Cl", "4b", 0.5, 0.5, 0.5]], "relaxed_in": "BLYP", "starting_structure": "a measured one from the Crystallography Open Database"}, "values": {"lowest_optical_vibration_at_Γ_in_cm⁻¹": 118, "highest_vibration_at_Γ_without_the_longitudinal_shift_in_cm⁻¹": 118}, "notes_on_the_results": {"notes": ["Optical vibrations at Γ in cm⁻¹: 118 (×3). Its kinetic energy is 52% Cl and 48% K. In a polar crystal these are the transverse frequencies.", "Each element's frequency in cm⁻¹, if one of its atoms moved in every primitive cell, all in step, with the other atoms held, as a root mean square over sites and directions: K 81 and Cl 86. The root mean square of all the frequencies at Γ, with the three acoustic ones as zero, is 84 cm⁻¹."]}, "run_times": {"this_calculation": ["Our DFT code, BLYP DFPT Γ-point phonons with their ground state (2 atoms, 5×5×5 k-mesh): 2 s on 4 vCPUs (Intel Xeon)."]}}